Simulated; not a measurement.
{"formula": "Ba2RuH6", "space_group": "Fm-3m", "property": "surface energy and band edges", "of": {"face": "(1 1 1)", "termination": "Ba, with 3 H at 0.16 Å beneath it as cut"}, "method": {"name": "r²SCAN on a slab, with HSE06 for the band edges that are marked so", "program": "dft", "known_error": "In our tests on ten faces, ionisation energies were on average 0.4 eV off in HSE06 and 0.8 in r²SCAN, and up to 1.1 and 1.7 too low (MgO), and seven faces' affinities 0.3 and 0.4 eV off on average, and up to 0.9 and 1.2; the surface energy is untested."}, "notes": ["The cut breaks 21.5 Ba–H (2.85 Å) bonds per nm², for the two new faces together.", "The slab is bare and stoichiometric. A learned potential (PET-OMat) chose its cut and starting positions, from which r²SCAN relaxed it, with its middle held. A reconstruction may have been missed.", "The remaining notes are on the crystal's structure and ground state.", "The gap in r²SCAN is typically 20 to 30% too narrow, by our tests."], "structure": {"cell": {"a": 8.031}, "sites": [["Ba", "8c", 0.25, 0.25, 0.25], ["Ru", "4a", 0, 0, 0], ["H", "24e", 0.2151, 0, 0]], "relaxed_in": "r²SCAN", "starting_structure": "a calculated one from the Materials Project", "slab": {"atoms": 45, "thickness_A": 23.2, "surface_cell": {"a": 5.68, "b": 5.68, "gamma": 120.0}}}, "values": {"surface_energy_J_per_m2": 0.44, "ionisation_energy_eV": 2.9, "electron_affinity_eV": 0.75, "ionisation_energy_hse06_eV": 3.6, "electron_affinity_hse06_eV": 0.4, "gap_at_face_eV": 2.15, "tensile_surface_stress_averaged_over_directions_N_per_m": 1.2, "outer_atoms_move_out_from_slab_middle_A": {"Ba": -0.06}}, "ground_state": {"method": "r²SCAN", "program": "dft", "energy_above_hull_meV_per_atom": 0, "magnetic_order": "none"}, "run_times": {"this_property": ["The learned potential PET-OMat, first guess at the structure, which DFT may not use (9 atoms): 8 s on 4 vCPUs (Intel Xeon).", "The learned potential PET-OMat, screening and relaxations of candidate slabs, 3 runs (at most 128 atoms): from 27 s (1 face) to 2.6 min (9 faces) on 16 vCPUs, summing to 4.2 min.", "r²SCAN relaxation in a fixed cell (27 atoms, 9 k-points, cell with vacuum, 6 steps): 25 s on 4 vCPUs (Intel Xeon).", "r²SCAN relaxation in a fixed cell, 5 runs (cell with vacuum): from 13 s (45 atoms, 9 k-points, 2 steps) to 67 s (81 atoms, 9 k-points, 5 steps) on 16 vCPUs, summing to 3.1 min.", "r²SCAN single point, 9 runs: from 8 s (9 atoms, 108 k-points) to 41 s (36 atoms, 12 k-points, cell with vacuum) on 4 vCPUs (Intel Xeon), summing to 3.3 min.", "r²SCAN single point, 3 runs (cell with vacuum): from 20 s (54 atoms, 8 k-points) to 31 s (81 atoms, 8 k-points) on 16 vCPUs (Intel Xeon), summing to 74 s.", "r²SCAN single point with band energies, 3 runs (cell with vacuum): from 12 s (45 atoms, 16 k-points, bands at 12 k-points) to 45 s (54 atoms, 12 k-points, bands at 22 k-points) on 16 vCPUs, summing to 94 s.", "r²SCAN single point with band energies (9 atoms, 4×4×4 k-mesh, bands at 1 k-point): 6 s on 4 vCPUs (Intel Xeon).", "HSE06 single point (9 atoms, 4×4×4 k-mesh): 7 s on 16 vCPUs (AMD EPYC).", "HSE06 single point, 3 runs (cell with vacuum): from 30 s (27 atoms, 9 k-points) to 71 s (54 atoms, 3 k-points) on 16 vCPUs (Intel Xeon), summing to 2.5 min.", "Together these used 3.6 vCPU-hours.", "These runs were for 3 cuts of its faces together."]}}